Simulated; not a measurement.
{"formula": "In4SbAs3", "space_group": "P-43m", "property": "dilute substitutional solute", "of": {"solute": "Cu"}, "method": {"name": "r²SCAN+rVV10 supercell, relaxed in a fixed cell and corrected for its strain", "program": "dft", "known_error": "In pure non-magnetic metals, plain r²SCAN missed 22 measured heats of solution by 0.13 eV on average and up to 0.5, 32 changes of volume by 0.6 Å³ and up to 3.8, with transition metals' the worst, and 18 bindings with a vacancy by 0.07 eV and up to 0.2, and all three heats at saturation were 0.3 to 0.7 eV too high; no compound was checked."}, "notes": ["One atom of Cu took the place of one of In or As or Sb in a supercell of 48 atoms that repeats every 10.7 Å, and the atoms were relaxed in the fixed cell. Each of three unlike sites was calculated.", "No site between the atoms was calculated. Each relaxation kept its starting symmetry, so a lower form with less would have been missed. Zero-point motion and the entropy of vibrations are left out.", "The values leave out spin–orbit coupling."], "caution": "Some of these results are doubtful; see the notes after them.", "structure": {"cell": {"a": 6.195}, "sites": [["In", "4e", 0.2582, 0.2582, 0.2582], ["Sb", "1a", 0, 0, 0], ["As", "3c", 0, 0.5, 0.5]], "relaxed_in": "r²SCAN+rVV10", "starting_structure": "an ordered model of a disordered alloy, made by putting other elements into a structure from the Materials Project or the Crystallography Open Database and relaxing it with the learned potential PET-OMat"}, "values": {"replaces": "In", "heat_of_solution_from_its_element_eV": 1.35, "chemical_potential_of_the_replaced_atom_for_that_heat_from_its_element_eV": -0.4, "heat_of_solution_at_saturation_eV": 1.35, "change_of_volume_Å3_per_solute_atom": -21.5}, "ground_state": {"method": "r²SCAN+rVV10", "program": "dft", "energy_above_hull_meV_per_atom": 18, "magnetic_order": "none"}, "notes_on_the_results": {"notes": ["Its heat of solution on In is 1.35 eV, counted from fcc Cu (space group Fm-3m). That is for the growth of the host that favours the solute most, with a chemical potential, counted from the element at 0 K, of −0.40 eV for In, in equilibrium with elemental Sb and solid InAs from the Materials Project. It would be 1.68 eV on As and 2.18 eV on Sb, in the growth that favours each. So those differences aren't site preferences. In a growth in which the host is poorest in In, the Cu prefers the site of In to that of As by 0.74 eV. In a growth in which the host is poorest in As, the Cu prefers the site of As to that of In by 0.07 eV. In a growth in which the host is poorest in Sb, the Cu prefers the site of As to that of In by 0.07 eV. None of the compounds of Cu that were calculated would form first in that growth, so the heat at saturation is the same. The higher that is, the less dissolves.", "Relaxing moves the nearest atoms: 3 As by 0.22 Å inwards on average; 1 Sb by 0.33 Å inwards. By the cell's stress and the host's bulk modulus, each atom of Cu would shrink the crystal by 21.5 Å³, or 72% of a mean atom's volume. For the fixed cell's strain, 0.04 eV has been taken off its energy there. For so large a misfit, larger cells changed the heats by up to 0.2 eV in our tests. The Cu has next to no moment.", "Only the neutral solute was calculated. The host's bands only touch or overlap slightly, so the real crystal may have a gap, and a charged solute may then cost less.", "The remaining notes are on the crystal's structure and ground state.", "The ground state's bands, in r²SCAN+rVV10, touch or overlap only slightly, and that functional can close a real gap."]}, "run_times": {"this_property": ["Choice of a supercell: 2 s on 16 vCPUs (Intel Xeon).", "r²SCAN+rVV10 single point, 3 runs (8 atoms, 882 k-points): 61 to 91 s each on 4 vCPUs (AMD EPYC), summing to 3.6 min.", "r²SCAN+rVV10 single point, 6 runs (48 atoms): from 60 s (16 k-points, spin-polarised) to 7.3 min (147 k-points) on 16 vCPUs (AMD EPYC), summing to 19 min.", "r²SCAN+rVV10 relaxation in a fixed cell, 6 runs (48 atoms, 16 k-points): from 49 s (4 steps) to 94 s (6 steps) on 16 vCPUs (AMD EPYC), summing to 6.7 min.", "Together these used 7.0 vCPU-hours.", "Its runs, timed or not, include those on the perfect crystal, but not any shared ones behind its elements' energies and its competing phases."]}}